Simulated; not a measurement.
{"formula": "NdMnSi2", "space_group": "Cmcm", "property": "altermagnetism and spin splitting", "method": {"name": "r²SCAN", "program": "our DFT code", "known_error": "Its classing of a given order agreed with a second analysis for all 137 antiferromagnets in our tests, so it is as sure as the calculated order and structure."}, "notes": ["The class leaves out the moments of the 4f electrons that are held in the core, and so holds only while those have no order of their own.", "The remaining notes are on the crystal's structure and ground state.", "Nd is calculated as trivalent, with its 4f electrons held in the core, so their moment and levels are left out. Its PAW file is pslibrary's, regenerated with an added f projector that was set by agreement with VASP.", "r²SCAN can give a metal moments that are too large, or that the real one lacks, and can choose the wrong order."], "caution": "The crystal's structure or ground state is in some doubt; see the notes after the results.", "values": {"is_altermagnet_without_4f_moments": false, "largest_spin_moment_within_a_sphere_without_4f_moments_μB": 3.24}, "structure": {"cell": {"a": 4.156, "b": 17.523, "c": 4.071}, "sites": [["Nd", "4c", 0, 0.1001, 0.25], ["Mn", "4c", 0, 0.7505, 0.25], ["Si", "4c", 0, 0.3274, 0.25], ["Si", "4c", 0, 0.4654, 0.25]], "relaxed_in": "r²SCAN", "starting_structure": "a calculated one from the Materials Project"}, "ground_state": {"method": "r²SCAN", "program": "our DFT code", "energy_above_hull_meV_per_atom": 0, "magnetic_order_without_4f_moments": "antiferromagnetic"}, "notes_on_the_results": {"notes": ["In the calculated order, spins are opposed in half of the Mn–Mn pairs at 2.91 Å and in none at 4.07 Å. The real crystal's pattern can be another.", "It isn't an altermagnet, since a translation takes one spin's atoms to the other's, which makes the two spins' bands the same at every k-point. None of the orders that were searched is one.", "The remaining notes are on the crystal's structure and ground state.", "In its magnetic order, a distortion shifts atoms by up to 0.04 Å, which is averaged out in the structure that is given."]}}